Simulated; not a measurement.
{"formula": "BaNiO2", "space_group": "Cmcm", "property": "band gap", "method": {"name": "HSE06, without phonons or spin–orbit coupling, but for the values that name the coupling", "program": "dft", "known_error": "In our tests on eight compounds of Cr, Fe, Co or Ni without moments, HSE06's gap was always wider than the measured one, by 0.5 to 2.3 eV, about as much as it lay above plain r²SCAN's."}, "notes": ["If this gap lies between the filled and the empty d levels of Ni, HSE06 may overstate it, since in pyrite it sets such levels over 1 eV farther apart than GW does (Zhang and Jiang, 2021, Front. Chem. 9, 747972).", "HSE06's band edges were sought on its k-mesh, at points where the ground state's bands lie at or near their edges, and where its own levels pointed to a narrower gap. So a place that symmetry doesn't fix is usually taken from those bands, and is only rough.", "Coordinates of k are in the reciprocal axes of the conventional cell."], "values": {"band_gap_eV": 2.68, "gap_type": "indirect", "valence_top_at": "Γ", "conduction_bottom_at": "near k = (0, 0, 0.2)", "least_direct_gap_eV": 2.72, "least_direct_gap_at": "Γ", "band_gap_with_spin_orbit_eV": 2.68}, "structure": {"cell": {"a": 5.73, "b": 9.231, "c": 4.749}, "sites": [["Ba", "4c", 0, 0.3456, 0.25], ["Ni", "4a", 0, 0, 0], ["O", "8g", 0.2196, 0.0804, 0.25]], "relaxed_in": "r²SCAN+U (U = 2.4 eV on Ni)", "starting_structure": "a calculated one from the Materials Project"}, "ground_state": {"method": "r²SCAN+U", "program": "dft", "energy_above_hull_meV_per_atom": 22, "band_gap_eV": 1.71, "magnetic_order": "none"}, "notes_on_the_results": {"notes": ["At their nearest, the two edges' k-points lie 0.26 Å⁻¹ apart.", "Spin–orbit coupling doesn't change the gap in r²SCAN on this structure, and so is taken not to change HSE06's."]}, "run_times": {"this_property": ["HSE06 single point with band energies (8 atoms, 105 k-points, bands at 4 k-points): 47 s on 16 vCPUs (Intel Xeon).", "r²SCAN single point, 2 runs (8 atoms): 7 s (72 k-points) and 17 s (300 k-points) on 4 vCPUs.", "r²SCAN single point with band energies, 2 runs (8 atoms, 216 k-points): 13 s (bands at 4 k-points) and 26 s (bands at 173 k-points) on 4 vCPUs (Intel Xeon).", "r²SCAN+SOC single point with band energies (8 atoms, 120 k-points, with a search for the band edges): 81 s on 16 vCPUs (AMD EPYC).", "Together these used 38 vCPU-minutes.", "Of these, the runs added for a hybrid functional used 13 vCPU-minutes.", "Of these, the runs added for a study of the band edges with spin–orbit coupling used 26 vCPU-minutes."]}}